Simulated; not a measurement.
{"material": "amorphous Ge₉Se₉₁", "family": "infrared chalcogenide glasses", "design": {"base": "Se", "second": "Ge", "second_percent": 9, "third": null, "third_percent": 0, "fourth": null, "fourth_percent": 0}, "nominal_atomic_percent": {"Ge": 9.0, "Se": 91.0}, "method": "One cell of this glass, which learned potentials quenched from the melt and DFT then relaxed. One cell's values scatter about the glass's. The melts were cooled under a load, which was chosen to bring six trial glasses near their measured densities. So fast a quench leaves more disorder than a real glass has, and the composition may really crystallise or unmix. VASP then calculated the cells in r²SCAN+rVV10 at one k-point, without spin. A cell counts as relaxed if no force is over 0.15 eV/Å. A learned potential proposes how the ions follow a strain or a field, and directions in which it slides are pinned. That can leave one cell's modulus a fifth too high. The moduli are Voigt's averages, an upper bound. Neighbours are counted within 0.4 Å of the sum of their covalent radii but not across four-membered rings, and their means are over the atoms. The mean bond length averages each kind of bond's median. The formation energy is from the elements' crystals and molecules, whose runs had their own cutoff and k-meshes, with no correction. The electrons' responses are plain r²SCAN's. The spectrum is of independent electrons on a finer mesh, with the empty bands raised by HSE06's shift. Tauc's line is fitted where α is 100,000 to 400,000 per cm. The index is at 1550 nm, from that spectrum alone. The index leaves out the defects' absorption, below the Tauc gap or under 0.25 eV in r²SCAN. A nearly gapless cell's index can be a fifth from the others'.", "check_against_measurements": {"summary": "Against measurements on chalcogenide films and glasses, this method's mean error, and its root-mean-square error in a change, were: density 3% low and 4% (32 cases, and 1 with no value); Young's modulus 14% low and 20% (32 cases); index 7% high and 11% (18 cases); dielectric constant κ 4% high and 24% (8 cases, and 2 with no value); Tauc gap 22% low and 29% (27 cases). Over amorphous materials of all sorts, they were 1% high and 2% for 50 bond lengths, and 1% high and 13% for 53 coordination numbers. Between like materials the Tauc gap did no better than predicting no change. There were too few cases to judge dielectric constant κ. No formation energy or thermal conductivity was compared.", "properties": {"density": {"bar": "met", "least_change_taken_as_resolved": "10%"}, "Young's modulus": {"bar": "missed, with an error in a change of 20%, against a bar of 13% and 44% for predicting no change", "least_change_taken_as_resolved": "22%"}, "refractive index": {"bar": "missed, with an error in a change of 11%, against a bar of 3.5% and 22% for predicting no change", "least_change_taken_as_resolved": "13%"}, "mean bond length": {"bar": "missed, with an error in a change of 2.7% among films, against a bar of 2% and 22% for predicting no change", "least_change_taken_as_resolved": "4%"}, "mean coordination number": {"bar": "missed, with an error in a change of 13% (15% among films), against a bar of 10% and 69% for predicting no change", "least_change_taken_as_resolved": "17%"}}, "failed": {"Tauc gap, between like materials": "an error in a change of 29%, against a bar of 9% and 24% for predicting no change"}}, "atoms_in_the_cell": {"Ge": 9, "Se": 91}, "density_g_per_cm3": 4.184, "youngs_modulus_gpa": 11.264, "mean_coordination": 2.18, "mean_bond_length_angstrom": 2.369, "formation_energy_ev_per_atom": 0.011, "static_dielectric_constant": 8.377, "refractive_index": 2.583, "tauc_gap_ev": 1.465, "bulk_modulus_gpa": 10.124, "shear_modulus_gpa": 4.284, "electronic_dielectric_constant": 6.684, "hse06_gap_between_levels_at_gamma_ev": 1.839, "failures": [], "structure_from_the_learned_potential": {"cubic_cell_side_angstrom": 14.634, "positions_angstrom": {"Ge": [[0.785, 11.734, 14.557], [6.713, 2.543, 13.9], [11.682, 6.857, 4.671], [11.46, 4.42, 11.053], [4.593, 1.653, 1.407], [9.137, 6.18, 11.96], [7.341, 8.938, 2.296], [13.719, 2.301, 10.714], [3.185, 2.806, 4.613]], "Se": [[4.71, 9.978, 4.386], [1.442, 1.638, 5.826], [3.057, 8.627, 13.263], [5.259, 7.8, 7.506], [0.894, 1.667, 12.123], [11.498, 5.81, 2.565], [8.762, 13.757, 12.07], [0.54, 5.641, 6.954], [3.002, 10.544, 7.218], [13.157, 11.373, 7.169], [14.244, 5.461, 13.703], [9.712, 8.77, 1.928], [13.936, 0.75, 8.928], [0.991, 1.069, 2.514], [6.461, 12.718, 9.406], [11.738, 2.264, 12.025], [14.286, 9.951, 8.654], [9.297, 13.522, 1.058], [13.38, 8.484, 5.039], [10.602, 10.741, 2.931], [13.716, 4.856, 2.617], [3.108, 12.232, 14.328], [7.009, 9.782, 4.516], [0.617, 7.102, 5.076], [6.144, 10.337, 0.763], [6.392, 5.962, 8.428], [11.085, 10.943, 11.932], [2.477, 6.155, 8.187], [1.998, 7.153, 10.233], [11.798, 6.84, 7.974], [9.683, 7.79, 7.557], [0.141, 10.686, 2.0], [7.965, 8.138, 11.33], [9.809, 11.421, 8.612], [4.204, 4.192, 6.254], [9.156, 1.865, 3.419], [8.594, 14.227, 4.063], [7.21, 14.36, 5.928], [3.503, 10.813, 12.492], [5.102, 7.544, 13.62], [2.264, 1.902, 8.053], [10.617, 9.699, 9.98], [4.864, 1.339, 3.744], [11.298, 1.542, 2.615], [4.458, 12.21, 3.492], [4.362, 13.771, 9.165], [6.247, 0.406, 0.217], [2.442, 0.824, 0.686], [11.28, 12.123, 1.239], [6.726, 9.581, 7.729], [13.448, 4.455, 9.755], [13.654, 3.77, 0.563], [12.337, 0.329, 5.797], [8.928, 3.362, 14.282], [5.674, 6.018, 3.99], [12.996, 9.325, 13.959], [4.556, 2.255, 7.562], [5.865, 7.062, 11.427], [6.413, 2.594, 11.538], [11.48, 6.43, 12.314], [0.398, 13.655, 3.519], [1.608, 11.145, 9.058], [3.352, 6.264, 3.719], [1.752, 13.314, 5.456], [11.768, 12.698, 8.492], [2.469, 5.068, 11.414], [14.278, 8.542, 1.124], [2.434, 4.235, 2.858], [4.01, 14.32, 11.428], [9.782, 8.222, 5.177], [8.924, 11.545, 12.652], [6.341, 12.236, 2.135], [9.995, 0.145, 13.902], [13.969, 13.632, 14.352], [1.989, 5.486, 13.627], [14.593, 14.121, 12.146], [9.214, 4.508, 10.27], [11.804, 5.154, 6.323], [0.183, 10.234, 12.764], [4.142, 2.011, 11.561], [6.692, 6.66, 2.0], [6.049, 10.475, 9.849], [12.03, 1.599, 7.701], [8.448, 0.073, 7.902], [5.102, 3.791, 0.502], [7.347, 3.118, 6.259], [1.674, 10.868, 5.348], [8.179, 5.584, 14.053], [7.925, 5.316, 6.719], [9.245, 2.254, 7.495], [12.813, 2.14, 4.317]]}}, "structure_relaxed_by_dft": {"cubic_cell_side_angstrom": 14.599, "positions_angstrom": {"Ge": [[0.816, 11.872, 14.472], [6.723, 2.491, 13.847], [11.64, 6.842, 4.564], [11.488, 4.51, 11.097], [4.568, 1.687, 1.421], [9.064, 6.209, 11.944], [7.307, 8.912, 2.318], [13.791, 2.443, 10.662], [3.177, 2.888, 4.631]], "Se": [[4.697, 10.025, 4.399], [1.433, 1.725, 5.866], [3.037, 8.801, 13.218], [5.336, 7.465, 7.549], [0.98, 1.832, 12.11], [11.5, 5.86, 2.422], [8.454, 13.564, 11.93], [0.414, 5.715, 6.99], [3.08, 10.435, 7.137], [13.346, 11.525, 7.227], [14.187, 5.518, 13.727], [9.647, 8.754, 1.754], [14.0, 0.94, 8.847], [0.915, 1.151, 2.588], [6.397, 12.493, 9.342], [11.803, 2.313, 11.968], [14.294, 9.715, 8.403], [9.412, 13.483, 0.907], [13.314, 8.477, 4.987], [10.655, 10.665, 2.757], [13.655, 4.782, 2.604], [3.141, 12.41, 14.259], [6.998, 9.722, 4.549], [0.544, 7.021, 5.036], [6.015, 10.253, 0.812], [6.612, 5.738, 8.49], [10.751, 10.683, 12.136], [2.364, 6.435, 8.151], [1.958, 7.337, 10.242], [11.652, 6.838, 7.862], [9.555, 7.761, 7.401], [0.272, 10.762, 1.953], [7.775, 8.099, 11.31], [9.971, 11.316, 8.62], [4.215, 4.248, 6.276], [9.088, 1.783, 3.265], [8.515, 14.142, 3.93], [7.184, 14.23, 5.839], [3.65, 10.958, 12.466], [4.976, 7.543, 13.67], [2.315, 1.903, 8.084], [10.5, 9.543, 10.093], [4.837, 1.386, 3.771], [11.295, 1.416, 2.664], [4.515, 12.276, 3.551], [4.38, 13.68, 9.006], [6.195, 0.387, 0.24], [2.401, 0.861, 0.761], [11.353, 12.028, 1.043], [6.533, 9.433, 7.816], [13.475, 4.637, 9.806], [13.636, 3.715, 0.534], [12.091, 0.421, 5.947], [8.924, 3.358, 14.274], [5.678, 5.971, 4.004], [13.182, 9.228, 13.935], [4.62, 2.266, 7.502], [5.725, 6.931, 11.517], [6.524, 2.506, 11.466], [11.392, 6.528, 12.354], [0.366, 13.707, 3.609], [1.691, 10.625, 9.126], [3.393, 6.302, 3.633], [1.744, 13.384, 5.521], [11.933, 12.579, 8.752], [2.44, 5.189, 11.361], [14.576, 8.58, 1.081], [2.468, 4.26, 2.802], [3.965, 14.293, 11.248], [9.711, 8.175, 5.006], [8.576, 11.404, 12.699], [6.356, 12.194, 2.115], [9.861, 0.082, 13.615], [13.962, 13.789, 14.32], [1.959, 5.616, 13.58], [14.581, 14.271, 12.102], [9.255, 4.525, 10.277], [11.729, 5.126, 6.232], [0.194, 10.395, 12.663], [4.224, 2.009, 11.376], [6.821, 6.571, 2.067], [5.765, 10.313, 9.922], [11.834, 1.651, 7.876], [8.533, 14.342, 7.742], [5.105, 3.791, 0.431], [7.391, 2.877, 6.317], [1.655, 10.897, 5.392], [8.112, 5.545, 14.022], [8.087, 5.104, 6.745], [9.064, 2.07, 7.814], [12.667, 2.188, 4.416]]}}, "run_times": ["melt and quench on a learned NEP in LAMMPS, and an anneal on PET-MAD-S 1.6, 6 runs (100 atoms): 666 to 1,115 s each on 4 vCPUs (AMD EPYC, Intel Xeon).", "r²SCAN+rVV10 relaxation in VASP, 6 runs (100 atoms): 445 to 2,414 s each on 16 vCPUs (AMD EPYC, Intel Xeon).", "r²SCAN response to a field in VASP, 4 runs (100 atoms): 1,702 to 2,681 s each on 16 vCPUs (AMD EPYC).", "r²SCAN+rVV10 force constants in VASP, 4 runs (100 atoms): 640 to 762 s each on 16 vCPUs (AMD EPYC).", "r²SCAN+rVV10 elastic constants in VASP, 6 runs (100 atoms): 653 to 1,167 s each on 16 vCPUs (AMD EPYC, Intel Xeon).", "HSE06 levels in VASP, 4 runs (100 atoms): 159 to 277 s each on 16 vCPUs (AMD EPYC).", "r²SCAN optical spectrum in VASP, 4 runs (100 atoms): 412 to 690 s each on 16 vCPUs (AMD EPYC, Intel Xeon)."]}